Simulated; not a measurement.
{"material": "amorphous SiO₂/largely crystalline HfO₂ with an oxide layer of Li, at 10.9×10¹⁴ cations/cm²", "family": "thinner and thicker dipole layers between amorphous silica and largely crystalline hafnia", "design": {"dopant": "Li", "codopant": null, "share": 50, "cations": 12}, "added_cations_1e14_per_cm2": {"Li": 10.88}, "method": "Learned potentials made this structure. NEP89 quenched the two films, and PET-MAD relaxed them, and then, with every mass set to 25 u, melted the middle of the stack at 5000 K, held it at 3200 K for 4.5 ps, cooled it to 1400 K in 9 ps and then to 100 K, and relaxed it. r²SCAN at 500 eV (PAW, Γ point, dipole correction) then relaxed it for up to 12 steps, towards 0.12 eV/Å. Atoms tagged 0 stayed where the potentials put them, and those tagged 2 moved as one body. The undoped stacks' and crystalline oxides' values were calculated beforehand in the DFT code, with the same PAW files. A threshold shift is the vacuum step of a blank, which is the same stack with a layer of HfO₂, less this stack's. The blank's layer has as many cations as this one. What HSE06 adds to the blank is taken from a blank with eight. No cell was tested for whether bonds still join the silica to the hafnia.", "check_against_measurements": "At this dose the method failed its check. With La, Al and Y, mean shifts from the blank were 0.37 V off, where predicting no shift gives 0.29, though the three came out in the measured order. From the stack with no layer, which wasn't the check's zero, they were 0.20 V off. The measured values were interpolated or scaled from other doses, and the other elements and quantities are unchecked at this one. No measured shift was compared for Li.", "limits": "There is no silicon channel, gate metal or fixed charge, and the layer was put at the interface by hand. The potentials have no explicit long-range electrostatics. PET-MAD's energies favour large dipoles more than r²SCAN's do, so it probably exaggerates differences between layers. The slab's free faces can set its gap. The melt's height is fixed by an assumed volume for each oxide, which the added thickness mostly repeats.", "note": "This is one small glass. Its step scatters from glass to glass by 0.6 to 1.2 V, depending on the layer, so only the mean of many is a prediction. A state's shares are as the DFT code divides it among the atoms, and another division would give other shares.", "zero_of_the_shifts": "The blank only adds HfO₂ to HfO₂, which should shift nothing, yet its vacuum step lies 0.41 ± 0.05 V from that of the stack with no layer, for an unknown cause. So the zero of these shifts is unsure by about that much, and those from the blank were mostly more negative than the measured ones.", "threshold_shift_of_all_cells_V": {"mean": -1.073, "standard_error": 0.085, "cells": 125, "mean_from_the_stack_with_no_layer": -0.671}, "r2SCAN": {"vacuum_step_hafnia_less_silica_eV": -2.189, "slab_gap_eV": 3.254, "highest_filled_state_shares": {"O": 0.92, "Si": 0.04, "Hf": 0.01, "Li": 0.03}, "lowest_empty_state_shares": {"O": 0.39, "Si": 0.0, "Hf": 0.61, "Li": 0.0}, "threshold_shift_V": 0.333, "largest_force_left_eV_per_angstrom": 0.096, "dopants": {"Li": {"effective_coordination_number": 2.65, "oxygen_bond_angstrom": 1.922, "share_of_its_oxygens_on_Si": 0.75, "share_of_its_oxygens_on_Hf": 0.5}}, "Si_O_Si_bridges": 40, "oxygens_on_one_Si": 16, "O_O_bonds": 0}, "structure_from_the_learned_potentials": {"cell_angstrom": [10.5, 10.5, 28.0], "elements": "O O Si O O Si O Si Si O O O Si O O O O O O O O O O Si O O O O O Si Si O Si Si O O O O Si O O O O Si Si O Si Si Si O O Si Si O Si O O O Si O O O Si O Si O O Si O O O Si O O Hf O O O Hf O Hf O O O O O O Hf O O Hf O O O O O Hf O Hf O Hf O Hf O Hf Hf O Hf Hf Hf O Hf O O Hf O O Hf O Hf O Hf O O O O O O O O Hf Hf O Hf O O O O Hf O Hf O O O Li O O O Li Li O Li Li O Li Li O Li Li Li Li Li", "tags": "101110010000011110111100011001100101111000100010100000101101001000011010121221211211122112111121122211222212222121212122112212211112111222211212111111111111111111", "positions_angstrom": [[1.854, 9.541, 14.058], [4.267, 9.809, 8.76], [0.087, 3.504, 11.833], [3.66, 3.243, 11.416], [3.03, 1.363, 9.746], [1.011, 0.326, 6.713], [6.202, 9.382, 6.84], [9.172, 2.773, 14.563], [4.406, 6.244, 7.181], [1.91, 1.123, 5.611], [3.037, 5.492, 7.572], [6.726, 3.792, 5.152], [10.164, 8.204, 6.6], [1.061, 6.695, 10.137], [7.618, 2.826, 14.355], [1.083, 2.406, 11.172], [9.223, 3.825, 10.996], [7.624, 4.59, 7.57], [5.644, 2.478, 17.365], [10.128, 2.82, 13.208], [1.434, 7.262, 12.839], [2.176, 9.538, 10.575], [8.337, 10.475, 7.83], [10.288, 6.881, 9.142], [7.386, 8.302, 8.879], [2.043, 3.879, 9.335], [6.157, 6.864, 10.796], [5.408, 3.419, 7.434], [9.9, 5.67, 8.136], [3.446, 2.347, 15.427], [0.675, 8.468, 13.799], [10.489, 1.35, 7.418], [3.357, 1.663, 6.138], [1.731, 6.292, 11.567], [8.288, 2.269, 6.498], [7.622, 8.917, 11.461], [3.387, 6.345, 11.339], [5.306, 6.163, 13.255], [7.542, 7.764, 10.388], [9.252, 4.658, 5.648], [2.946, 2.609, 7.419], [0.332, 9.541, 5.987], [3.082, 2.438, 17.071], [2.288, 4.052, 7.747], [7.985, 3.82, 6.18], [8.599, 2.178, 9.134], [7.966, 2.933, 10.42], [4.647, 9.438, 7.219], [2.791, 10.318, 9.328], [0.233, 6.815, 5.965], [1.908, 10.267, 7.937], [6.268, 4.406, 8.423], [8.918, 1.454, 7.737], [4.84, 5.424, 5.816], [4.876, 6.858, 11.799], [10.433, 8.205, 8.214], [2.322, 2.37, 14.341], [6.679, 3.898, 9.894], [7.622, 9.087, 7.493], [9.003, 6.978, 10.21], [4.16, 0.255, 6.366], [5.475, 5.844, 8.39], [2.525, 2.731, 10.426], [4.175, 7.852, 6.972], [10.364, 5.351, 6.603], [8.543, 8.26, 6.441], [1.026, 4.237, 6.746], [5.407, 7.662, 13.985], [0.494, 9.674, 17.152], [4.233, 2.712, 5.222], [7.197, 1.944, 11.375], [5.255, 3.833, 5.837], [0.53, 5.885, 17.127], [6.785, 0.762, 22.788], [7.12, 2.518, 18.735], [6.788, 4.262, 22.798], [1.534, 0.76, 22.788], [8.508, 9.437, 16.915], [2.83, 9.503, 22.419], [0.43, 4.265, 19.181], [7.184, 6.07, 18.668], [9.556, 2.51, 21.029], [5.752, 0.702, 19.212], [9.714, 1.328, 15.231], [4.251, 0.896, 15.529], [9.227, 7.762, 22.84], [6.834, 6.009, 20.836], [4.485, 4.306, 17.476], [5.699, 4.338, 19.143], [6.83, 9.512, 20.831], [1.719, 5.853, 18.72], [8.255, 0.726, 18.807], [2.977, 0.807, 18.969], [8.512, 6.141, 16.987], [6.834, 2.519, 20.834], [1.083, 4.838, 12.049], [9.635, 4.235, 17.379], [1.582, 6.006, 20.836], [2.832, 2.506, 22.422], [6.786, 7.763, 22.789], [7.229, 9.491, 18.697], [8.218, 4.338, 18.908], [8.082, 9.509, 22.414], [4.302, 9.505, 21.029], [0.168, 0.76, 21.314], [8.083, 2.508, 22.418], [4.408, 3.694, 15.425], [8.082, 6.009, 22.421], [2.831, 6.004, 22.424], [0.167, 7.759, 21.315], [3.976, 7.756, 22.846], [4.486, 0.674, 17.601], [3.98, 4.254, 22.848], [6.914, 7.958, 14.456], [5.416, 7.756, 21.318], [0.758, 7.765, 18.985], [4.305, 6.007, 21.035], [9.647, 0.853, 17.202], [1.534, 7.756, 22.791], [0.171, 4.26, 21.319], [0.43, 0.776, 19.173], [1.694, 9.68, 18.731], [9.227, 0.757, 22.839], [9.554, 9.51, 21.023], [5.716, 7.732, 19.078], [3.975, 0.751, 22.842], [1.585, 2.516, 20.835], [4.417, 7.96, 15.23], [0.41, 2.535, 17.309], [3.347, 6.286, 17.597], [4.678, 7.749, 17.234], [5.421, 4.259, 21.322], [5.864, 9.573, 17.146], [1.772, 2.496, 18.734], [3.312, 9.243, 17.547], [4.307, 2.509, 21.035], [1.58, 9.507, 20.832], [9.23, 4.257, 22.842], [5.416, 0.757, 21.316], [8.376, 7.79, 18.879], [9.845, 7.826, 17.154], [1.538, 4.259, 22.797], [0.008, 7.706, 15.143], [9.555, 6.009, 21.032], [7.378, 0.185, 11.517], [8.382, 2.57, 17.159], [4.74, 8.359, 12.589], [2.965, 4.182, 18.859], [7.123, 9.401, 15.656], [3.264, 9.655, 15.179], [5.855, 5.941, 17.024], [0.387, 9.504, 11.216], [0.288, 5.736, 15.115], [9.719, 4.142, 15.352], [7.293, 6.143, 15.506], [6.187, 2.757, 15.349], [10.053, 9.101, 12.866], [5.462, 2.81, 11.314], [2.932, 3.584, 13.053], [0.937, 1.046, 14.13], [2.908, 9.227, 12.322], [8.331, 8.514, 13.099]]}, "structure_after_r2SCAN": {"cell_angstrom": [10.5, 10.5, 28.0], "elements": "O O Si O O Si O Si Si O O O Si O O O O O O O O O O Si O O O O O Si Si O Si Si O O O O Si O O O O Si Si O Si Si Si O O Si Si O Si O O O Si O O O Si O Si O O Si O O O Si O O Hf O O O Hf O Hf O O O O O O Hf O O Hf O O O O O Hf O Hf O Hf O Hf O Hf Hf O Hf Hf Hf O Hf O O Hf O O Hf O Hf O Hf O O O O O O O O Hf Hf O Hf O O O O Hf O Hf O O O Li O O O Li Li O Li Li O Li Li O Li Li Li Li Li", "tags": "101110010000011110111100011001100101111000100010100000101101001000011010121221211211122112111121122211222212222121212122112212211112111222211212111111111111111111", "positions_angstrom": [[2.088, 9.687, 13.9], [4.267, 9.809, 8.76], [0.2, 3.581, 11.736], [3.735, 3.276, 11.374], [3.099, 1.378, 9.716], [1.011, 0.326, 6.713], [6.202, 9.382, 6.84], [9.485, 3.016, 14.544], [4.406, 6.244, 7.181], [1.91, 1.123, 5.611], [3.037, 5.492, 7.572], [6.726, 3.792, 5.152], [10.164, 8.204, 6.6], [1.108, 6.744, 10.089], [7.942, 3.221, 14.378], [1.16, 2.424, 11.124], [9.309, 3.866, 10.938], [7.624, 4.59, 7.57], [6.074, 2.712, 17.237], [10.35, 2.948, 13.152], [1.559, 7.33, 12.784], [2.209, 9.564, 10.556], [8.337, 10.475, 7.83], [10.288, 6.881, 9.142], [7.386, 8.302, 8.879], [2.081, 3.9, 9.335], [6.244, 6.864, 10.771], [5.408, 3.419, 7.434], [9.9, 5.67, 8.136], [3.788, 2.546, 15.327], [0.892, 8.62, 13.695], [10.489, 1.35, 7.418], [3.357, 1.663, 6.138], [1.831, 6.375, 11.495], [8.288, 2.269, 6.498], [7.705, 8.962, 11.417], [3.488, 6.421, 11.291], [5.416, 6.278, 13.234], [7.595, 7.782, 10.376], [9.252, 4.658, 5.648], [2.946, 2.609, 7.419], [0.332, 9.541, 5.987], [3.496, 2.594, 16.973], [2.288, 4.052, 7.747], [7.985, 3.82, 6.18], [8.599, 2.178, 9.134], [8.02, 2.97, 10.42], [4.647, 9.438, 7.219], [2.809, 10.34, 9.306], [0.233, 6.815, 5.965], [1.908, 10.267, 7.937], [6.268, 4.406, 8.423], [8.918, 1.454, 7.737], [4.84, 5.424, 5.816], [4.97, 6.926, 11.766], [10.433, 8.205, 8.214], [2.6, 2.533, 14.306], [6.718, 3.916, 9.894], [7.622, 9.087, 7.493], [9.038, 6.976, 10.224], [4.16, 0.255, 6.366], [5.475, 5.844, 8.39], [2.604, 2.744, 10.39], [4.175, 7.852, 6.972], [10.364, 5.351, 6.603], [8.543, 8.26, 6.441], [1.026, 4.237, 6.746], [5.625, 7.8, 13.885], [0.936, 9.89, 17.051], [4.233, 2.712, 5.222], [7.273, 2.015, 11.431], [5.255, 3.833, 5.837], [0.984, 6.113, 17.023], [7.306, 0.997, 22.671], [7.554, 2.76, 18.608], [7.309, 4.496, 22.681], [2.055, 0.995, 22.672], [8.936, 9.647, 16.809], [3.35, 9.737, 22.302], [0.909, 4.49, 19.075], [7.638, 6.295, 18.539], [10.076, 2.745, 20.912], [6.213, 0.926, 19.081], [10.002, 1.543, 15.166], [4.644, 1.118, 15.391], [9.747, 7.997, 22.724], [7.354, 6.243, 20.719], [4.925, 4.55, 17.337], [6.164, 4.57, 19.015], [7.351, 9.747, 20.714], [2.183, 6.085, 18.602], [8.704, 0.954, 18.692], [3.441, 1.028, 18.875], [8.942, 6.355, 16.882], [7.355, 2.753, 20.717], [1.21, 4.905, 11.959], [10.097, 4.46, 17.298], [2.103, 6.241, 20.719], [3.353, 2.741, 22.305], [7.307, 7.998, 22.672], [7.675, 9.717, 18.559], [8.682, 4.58, 18.821], [8.602, 9.743, 22.298], [4.823, 9.739, 20.912], [0.689, 0.995, 21.198], [8.603, 2.743, 22.302], [4.723, 3.914, 15.322], [8.603, 6.244, 22.304], [3.351, 6.239, 22.307], [0.688, 7.994, 21.198], [4.496, 7.991, 22.729], [4.922, 0.893, 17.474], [4.501, 4.489, 22.731], [7.153, 8.062, 14.331], [5.937, 7.991, 21.201], [1.222, 7.991, 18.903], [4.825, 6.241, 20.918], [10.079, 1.064, 17.107], [2.054, 7.991, 22.674], [0.692, 4.494, 21.202], [0.9, 1.003, 19.072], [2.152, 9.906, 18.617], [9.747, 0.991, 22.723], [10.074, 9.745, 20.906], [6.191, 7.976, 18.957], [4.495, 0.986, 22.725], [2.105, 2.751, 20.718], [4.686, 8.19, 15.141], [0.848, 2.744, 17.204], [3.807, 6.537, 17.525], [5.124, 7.988, 17.106], [5.942, 4.493, 21.206], [6.307, 9.8, 16.994], [2.225, 2.71, 18.612], [3.769, 9.465, 17.474], [4.827, 2.744, 20.918], [2.101, 9.742, 20.715], [9.75, 4.492, 22.725], [5.936, 0.991, 21.199], [8.837, 8.015, 18.777], [10.277, 8.042, 17.08], [2.058, 4.494, 22.68], [0.311, 7.89, 15.078], [10.075, 6.244, 20.915], [7.357, 0.218, 11.388], [8.831, 2.818, 17.081], [4.903, 8.461, 12.493], [3.422, 4.401, 18.706], [7.564, 9.55, 15.5], [3.542, 9.859, 15.012], [6.287, 6.173, 16.889], [0.438, 9.596, 11.126], [0.671, 5.954, 15.0], [10.177, 4.347, 15.278], [7.689, 6.302, 15.38], [6.445, 2.93, 15.202], [10.22, 9.222, 12.808], [5.549, 2.923, 11.32], [2.944, 3.737, 12.944], [1.193, 1.236, 13.963], [3.077, 9.358, 12.211], [8.532, 8.579, 12.976]]}, "run_times": ["melt and quench of 2 cells with the learned potential PET-MAD, 64 runs (162 atoms): 2,382 to 5,534 s each on 4 vCPUs (AMD EPYC, Intel Xeon).", "r²SCAN relaxation, 125 runs (162 atoms): 84 to 815 s each on 16 vCPUs (AMD EPYC, Intel Xeon).", "HSE06 single point, 4 runs (162 atoms): 413 to 590 s each on 16 vCPUs (AMD EPYC)."]}